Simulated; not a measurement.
{"formula": "Rh3Se2", "space_group": "C2/c", "property": "relaxed structure and formation energy", "method": {"name": "r²SCAN", "program": "dft", "known_error": "On compounds other than oxides and halides in our tests, it missed measured formation enthalpies by 0.06 eV per atom and volumes by 1.6% on average. Its competing phases and elements may have used any of our builds. Put on one zero, their energies agreed within 0.13 meV per atom in nine of ten, but about one magnetic run in fifty ended in another state."}, "notes": ["The hull is built from a list of measured and predicted phases of these elements, in the same method. Most of those were relaxed by a learned potential and then loosely by DFT, which in a few left the potential's cell as it was.", "In our tests the cohesive energies of 22 transition metals missed by 0.4 eV per atom on average, and a compound carries its elements' errors in proportion.", "The states at the Fermi level are averaged over about 0.1 eV.", "A label such as Rh1 counts that element's sites, in the structure's order.", "The formation energy is relative to fcc Rh and trigonal Se."], "structure": {"cell": {"a": 11.575, "b": 5.995, "c": 5.168, "beta": 116.13}, "sites": [["Rh", "4e", 0, 0.0157, 0.25], ["Rh", "8f", 0.1133, 0.3879, 0.0941], ["Se", "8f", 0.1532, 0.2269, 0.6666]], "relaxed_in": "r²SCAN", "before_relaxation": {"source": "a calculated one from the Alexandria database", "space_group": "C2/c", "cell": {"a": 11.664, "b": 6.044, "c": 5.193, "beta": 116.21}, "sites": [["Rh", "4e", 0, 0.0122, 0.25], ["Rh", "8f", 0.1121, 0.3822, 0.0961], ["Se", "8f", 0.1544, 0.2298, 0.6643]]}}, "values": {"formation_energy_eV_per_atom": -0.236, "energy_above_hull_meV_per_atom": 110, "cohesive_energy_eV_per_atom": 4.51, "band_gap_eV": 0.0, "states_at_fermi_level_per_eV_per_atom": 0.65, "unenhanced_sommerfeld_coefficient_mJ_per_K2_per_mol_of_atoms": 1.54, "density_g_per_cm3": 9.63, "volume_Å3_per_atom": 16.1, "magnetic_order": "none", "dimensions_of_bonding": 3, "is_polar": false, "nearest_neighbours_Å": {"Rh–Se": 2.35}, "neighbours": {"Rh1": "4 Se (2 at 2.45 and 2 at 2.47 Å) and 6 Rh (2 at 2.59, 2 at 2.88 and 2 at 2.95 Å) [RhSe₄ tetrahedron, angles 99 to 118°]", "Rh2": "5 Se at 2.35 to 2.95 Å and 5 Rh at 2.72 to 2.95 Å", "Se": "7 Rh at 2.35 to 2.95 Å"}, "lowest_mixture_of_other_formulas": [{"formula": "Rh3Se4", "space_group": "C2/m", "share_of_atoms": 0.7, "formation_energy_eV_per_atom": -0.495, "structure_is_by_analogy": true}, {"formula": "Rh", "share_of_atoms": 0.3}], "energy_above_that_mixture_meV_per_atom": 110}, "notes_on_the_results": {"notes": ["DFT reaches this structure both by itself and after a learned potential has taken the relaxation's first steps. No distortion of lower symmetry was looked for, except any that an order of spins or orbitals brings, so the crystal may be unstable against one.", "Through its 4 Se, Rh1 shares edges with 6 Rh, and corners with 12 Rh (Rh–Se–Rh 111 to 127°). Through its 5 Se, Rh2 shares edges with 9 Rh, and corners with 12 Rh (Rh–Se–Rh 111 to 176°).", "Another structure of this formula, one built by analogy in space group Cmcm, lies 60 meV per atom above the crystal.", "No lower state came from starting with parallel or opposed spins."]}, "run_times": {"relaxation_and_ground_state": ["The learned potential PET-MAD, first guess at the structure, which DFT may not use (10 atoms): 13 s on 4 vCPUs (Intel Xeon).", "r²SCAN single point, 3 runs (10 atoms): from 16 s (216 k-points, light settings) to 28 s (60 k-points, spin-polarised) on 4 vCPUs (Intel Xeon), summing to 68 s.", "r²SCAN single point, 10 runs: from 6 s to 34 s (both of those: 10 atoms, 216 k-points, spin-polarised, light settings) on 16 vCPUs, summing to 2.7 min.", "r²SCAN relaxation, 2 runs (10 atoms): 6 s (96 k-points, 6 steps) and 28 s (240 k-points, 10 steps) on 16 vCPUs.", "r²SCAN single point with band energies (10 atoms, 300 k-points, bands at 397 k-points): 52 s on 16 vCPUs (Intel Xeon).", "Together these used 72 vCPU-minutes."]}}